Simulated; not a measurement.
{"formula": "La3SbN2", "space_group": "Pmmn", "property": "refractive index and optical absorption", "method": {"name": "r²SCAN with spin–orbit coupling, by independent particles, with the shift that would give HSE06's gap without the coupling, and without excitons, local fields or phonons", "program": "dft", "known_error": "In our tests it missed 15 measured gaps of compounds of Tl, Pb or Bi by 0.4 eV on average, mostly too low, and eight refractive indices were 4% too high."}, "notes": ["Each transition is smeared by 0.1 eV, which limits how well an onset is placed.", "r²SCAN misplaces the f levels of La, so the transitions from or to them are unreliable."], "caution": "Some of these results are doubtful; see the notes after them.", "values": {"refractive_index_at_long_wavelengths": 3.57, "electronic_permittivity": 12.8, "refractive_index_at_589_nm": 3.75, "refractive_index_at_589_nm_by_polarisation": {"along a": 3.6, "along b": 3.8, "along c": 3.87}, "birefringence_at_long_wavelengths": 0.994, "birefringence_at_589_nm": 0.263, "abbe_number": null, "onset_of_direct_absorption_at_1_per_μm_eV": 0.36, "onset_above_band_gap_eV": 0.13, "onset_of_direct_absorption_at_10_per_μm_eV": 2.03, "direct_absorption_at_589_nm_per_μm": 12, "efficiency_of_an_ideal_solar_cell_0.5_μm_thick_by_direct_absorption_percent": 2.3}, "structure": {"origin_choice": 2, "cell": {"a": 4.385, "b": 12.608, "c": 5.341}, "sites": [["La", "2a", 0.25, 0.25, 0.2226], ["La", "4e", 0.25, 0.0258, 0.7498], ["Sb", "2b", 0.25, 0.75, 0.3077], ["N", "4e", 0.25, 0.0588, 0.1826]], "relaxed_in": "r²SCAN", "starting_structure": "a calculated one from the Alexandria database"}, "ground_state": {"method": "r²SCAN", "program": "dft", "energy_above_hull_meV_per_atom": 13, "magnetic_order": "none"}, "notes_on_the_results": {"notes": ["Every transition is moved up by 0.08 eV, which without the coupling would make the least direct gap 0.22 eV, as in HSE06. The coupling widens r²SCAN's least direct gap by 0.02 eV, to 0.15 eV, which the shift makes 0.24 eV. It widens r²SCAN's band gap by 0.02 eV, and the same change turns the 0.22 eV in HSE06 into 0.23 eV.", "Some polarisation reaches 1 per μm at 0.30 eV, and at 1.40 eV all of them do, a spread of 1.10 eV. By axis, it is first reached at 0.30 eV along a, 1.40 eV along b and 0.44 eV along c.", "Up to 7 eV, the mean ε₂, smoothed, has peaks of 3.6 at 0.6 eV and 12 at 4.0 eV.", "Light of 589 nm lies above the direct gap, so the index there is the real part of a complex one, which we haven't tested and which can change fast with the wavelength. The mean index rises by 0.2451 from 656 to 486 nm, for an Abbe number of 11.3, which doesn't count, since the crystal absorbs at or near those wavelengths.", "Sunlight (AM1.5G) offers 69.0 mA/cm² above the band gap of 0.23 eV, of which a film 500 nm thick on a mirror, with no reflection at its front, absorbs 66.6. With only the radiative loss of a perfect absorber with that gap, a film's efficiency would be 2.3%.", "Without the coupling, by the same functional and shift, absorption would reach 1 per μm at 0.38 eV, which is 0.16 eV above its band gap of 0.22 eV; the spread between polarisations would be 1.13 eV; at 589 nm the absorption would be 9.4 per μm and the index 3.78; a film's efficiency would be 1.8%.", "The onsets share the error of HSE06's gap. In our tests on 27 semiconductors to which it gave under 1 eV, HSE06 missed the measured gap by 0.2 eV on average.", "The remaining notes are on the crystal's structure and ground state.", "In r²SCAN, a gap as narrow as this crystal's is often half the real one, or less."]}, "run_times": {"this_property": ["HSE06 single point (12 atoms, 64 k-points): 18 s on 16 vCPUs (AMD EPYC).", "HSE06 single point with band energies, 2 runs (12 atoms, 64 k-points, bands at 4 k-points): 47 to 74 s each on 16 vCPUs (Intel Xeon).", "r²SCAN+SOC single point with band energies (12 atoms, 60 k-points, with a search for the band edges over many further k-points): 17 s on 16 vCPUs (AMD EPYC).", "r²SCAN+SOC ground state and band symmetries (12 atoms, 72 k-points): 75 s on 16 vCPUs (AMD EPYC).", "r²SCAN+SOC single point with independent-particle optics (12 atoms, 108 k-points, 2,916-point k-mesh for the optics, 254 empty bands): 27 min on 32 vCPUs (AMD EPYC).", "r²SCAN single point with independent-particle optics (12 atoms, 108 k-points, 2,916-point k-mesh for the optics, 127 empty bands): 3.7 min on 16 vCPUs (AMD EPYC).", "r²SCAN single point with independent-particle optics (12 atoms, 120 k-points, 127 empty bands): 25 min on 4 vCPUs (AMD EPYC).", "Together these used 18 vCPU-hours."]}}